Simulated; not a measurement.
{"step": "MoCpN* → MoN* + (Cp)*", "abbreviations": {"Cp": "cyclopentadienyl, C5H5"}, "face": "β-Mo₂N(001)", "about": "Part of a network of reactions for the thermal atomic layer deposition of Mo2N on itself. The slab was cut from the crystal at rev-vdW-DF2's lattice (a = 4.244, c = 7.987 Å), and is 10.3 Å thick, with its lowest 67% of atoms held and Mo and N outermost. In rev-vdW-DF2 it had the lowest surface energy of 12 endings with the film's own formula, of 8 low-index faces that aren't polar, each in its smallest cell. In rev-vdW-DF2's tests of this slab with Cl, CO and an adatom, a finer k-mesh than the energies' moved an energy of adsorption by up to 0.03 eV (1.3%), a wider cell (where the site was the same) by 0.01 eV (0.4%), and more held layers by 0.01 eV (0.6%), where the percentages are of those energies' mean size. In rev-vdW-DF2 3.5% of the bulk crystal's phonon modes are imaginary, down to 125i cm⁻¹, so it may distort, though this slab didn't. By that functional's static energies this ending would take up more N wherever the film is stable, so a lone fragment here binds to a face that would probably be partly covered. Vibrations are taken on a rigid slab, so by the reduced mass the stretch of a bond to one of its N, other than H's, can be a quarter or more too low. The film is taken to be this form of the crystal, though it may grow in another, or be amorphous.", "method": "Plane-wave PAW DFT in our DFT code. rev-vdW-DF2 made the structures and vibrations, from starts that learned potentials proposed, and r²SCAN+rVV10, optB88-vdW and RPBE are single points on those structures. optB88-vdW is close kin to rev-vdW-DF2, so their agreement shows little, and RPBE has no dispersion, so it binds large fragments too weakly. A star marks what is adsorbed. Each fragment is alone in its cell on a clean face, where a film that grows is crowded and rough. Energies are electronic, with no zero-point energy unless they say so. The slab is Mo72N36, with its lowest 72 atoms held, in a cell of 1.08 nm² by 27.5 Å, with a dipole correction. Its k-mesh is 2×2 shifted for structures and 3×3 shifted for energies, which are extrapolated from a Gaussian smearing of 0.2 eV. Each energy had a search for lower electronic states. rev-vdW-DF2's also tested for a magnet, and the other methods have spin only where it found one. Wavenumbers are with the slab held still, so by the reduced mass the stretch of a bond to one of its atoms is too low, by up to about half where that atom is much the lighter. Reactants and products are each at their lowest found, and apart, from runs that aren't among those timed here. Atoms count as bonded within 1.22 times the sum of their covalent radii plus 0.1 Å, and hollows of different stacking aren't told apart.", "search": "The learned potential PET-MAD began 32 scans, and refined the lowest. Another learned potential climbed from 32 copies of the lowest tops. DFT tried 2 of the lowest paths, and a lower one may exist. Moves between sites and conformers are taken to be faster than the step. One calculator jumped between all these structures, which is the likely cause of any warning on its trajectory's energy.", "known_errors": ["Against 15 barriers of small molecules on Ru, Rh, Ir and NiAl, derived from measurements (three are those of functionals that match molecular beams, one of them RPBE), the mean absolute error was 0.41 eV (46% of the mean size) in rev-vdW-DF2, 0.50 (55%) in r²SCAN+rVV10, 0.35 (39%) in optB88-vdW and 0.16 (18%) in RPBE. On average rev-vdW-DF2 put the 7 from the gas 0.56 eV (77%) too low, the 5 splittings on the surface 0.29 eV (31%) too low and the 3 recombinations 0.28 eV (22%) too high. In rev-vdW-DF2, 29 differences between them of over 0.2 eV (0.87 on average) were 58% off, and 86% had the right sign. So rev-vdW-DF2 missed our pass mark (0.2 eV and 25%, with differences under 50% off and 85% right in sign). RPBE met it. Trends between faces are barely tested. No measured case had a halogen, a precursor or a large ligand, or was on Mo or a silicide.", "In all 26 whole reactions that were checked against tabulated enthalpies (of metal halides, carbonyls and RuO₄), all four methods put the way from the gaseous precursor to the film too far uphill, by a mean 1.6 to 1.9 eV a molecule (47% to 57% of the mean size). Their spread doesn't show this error, and how it's shared among the steps is unknown.", "A random 162 steps were searched again on PET-MAD alone, about three times as hard and from another seed. In rev-vdW-DF2 its top was over 0.1 eV lower (about 14% of a typical barrier) in 24, and that much higher in 11. Only 10 of the lower ones were converged saddles that lead to the products, and those were at most 0.5 eV lower.", "As a test of the program alone, VASP made r²SCAN+rVV10 single points on the same structures for 1099 steps of smaller fragments without spin. Its barriers differed from our DFT code's by a mean 0.004 eV (0.6% of their mean size), and by at most 0.03."], "outcome": "The top is a saddle that was converged on DFT's forces, with a negative curvature along its mode. DFT relaxations from its two sides gave the structures before and after it. Those could stop at 0.05 eV/Å, so either may be a shelf and no true minimum. It's the highest point of a path of several stages, not all of which DFT followed.", "top_above_the_reactants_eV": {"rev-vdW-DF2": 0.95, "r²SCAN+rVV10": 1.01, "optB88-vdW": 0.9, "RPBE": 1.45, "range": "0.55 eV, 51% of their mean size (0.11 eV without RPBE)"}, "reaction_energy_eV": {"rev-vdW-DF2": 0.62, "r²SCAN+rVV10": 0.74, "optB88-vdW": 0.65, "RPBE": 1.23, "range": "0.61 eV, 75% of their mean size (0.12 eV without RPBE)", "signs": "agree"}, "rates": {"about": "By transition-state theory, at kT/h over the highest in free energy of the top and the two sides, with no tunnelling, diffusion or count of equivalent paths. Where two fragments meet, a constant is per site, and is to be multiplied by both coverages. The adsorbate's atoms vibrate harmonically on a rigid slab, with imaginary modes and those under 50 cm⁻¹ raised to that, which understates the entropy of what is loosely bound.", "°C": [200, 300, 400], "forward": {"rev-vdW-DF2_zero_point_change_to_the_top_eV": -0.08, "rev-vdW-DF2_prefactor_over_the_top_at_300_°C_per_s": "1.9e+12", "log10_rate_constant_per_s": {"rev-vdW-DF2": [3.0, 4.6, 5.8], "r²SCAN+rVV10": [2.3, 4.1, 5.3], "optB88-vdW": [3.5, 5.0, 6.1], "RPBE": [-2.4, 0.2, 2.0], "range": [5.9, 4.8, 4.1], "range_without_RPBE": [1.2, 0.9, 0.8]}}, "backward": {"rev-vdW-DF2_zero_point_change_to_the_top_eV": -0.01, "rev-vdW-DF2_prefactor_over_the_top_at_300_°C_per_s": "6.8e+12", "log10_rate_constant_per_s": {"rev-vdW-DF2": [9.4, 10.0, 10.5], "r²SCAN+rVV10": [10.0, 10.5, 10.9], "optB88-vdW": [10.2, 10.7, 11.0], "RPBE": [10.5, 10.9, 11.3], "range": [1.1, 0.9, 0.8], "range_without_RPBE": [0.8, 0.7, 0.5]}}}, "in_rev-vdW-DF2": {"apart": {"MoCpN*": "Mo to 4 Mo; C to 1 Mo; N to 1 Mo", "MoN*": "Mo to 4 Mo; N to 2 Mo", "(Cp)*": "C to 1 Mo (×2); C to 2 Mo (×2); H to 1 Mo (×2)"}, "along_the_path": {"before": {"eV_against_the_top_on_the_structures_mesh": -0.46, "parting_Mo1–C10_Å": 2.57, "bonded": "Mo to 4 Mo and 1 N; C to 1 Mo (×2); C to 2 Mo; N to 2 Mo"}, "top": {"eV_against_the_top_on_the_structures_mesh": 0.0, "parting_Mo1–C10_Å": 2.98, "bonded": "Mo to 4 Mo; C to 1 Mo (×2); C to 2 Mo; N to 2 Mo"}, "after": {"eV_against_the_top_on_the_structures_mesh": -0.29, "parting_Mo1–C10_Å": 3.58, "bonded": "Mo to 4 Mo; C to 1 Mo (×2); C to 2 Mo (×2); H to 1 Mo (×2); N to 2 Mo"}}, "at_the_top": {"bonds_to_the_slab_Å": {"Mo1–Mo(s)": [2.43, 2.47, 3.07, 3.19], "C2–Mo(s)": [2.38], "C4–Mo(s)": [2.35, 2.61], "C6–Mo(s)": [2.35], "N12–Mo(s)": [2.07, 2.11]}, "own_bonds_Å": {"C2–C4": 1.45, "C4–C6": 1.48, "C6–C8": 1.45, "C2–C10": 1.45, "C8–C10": 1.39, "Mo1–N12": 1.85}, "bader_charge_e": -1.22, "bader_charges_e": {"Mo1": 0.67, "C2": -0.15, "C4": -0.23, "C6": -0.22, "C8": -0.07, "C10": -0.11, "N12": -1.17}, "work_function_eV": {"clean": 4.15, "with_it": 3.91}, "d_band_centre_of_the_bonded_atoms_when_clean_eV": -0.31, "largest_move_of_a_slab_atom_Å": 0.24, "wavenumbers_cm-1": "47i 102 110 149 166 189 202 258 293 324 433 567 581 619 684 704 731 775 788 835 894 926 993 1020 1026 1053 1184 1248 1301 1331 1405 2589 2994 3018 3100 3121", "structure_Å": "Mo1 0.00 0.00 1.48; C2 -3.58 1.49 2.07; H3 -3.56 2.55 2.32; C4 -4.75 0.77 1.61; H5 -5.77 1.19 1.84; C6 -4.48 -0.67 1.86; H7 -5.30 -1.36 2.12; C8 -3.22 -0.75 2.57; H9 -2.80 -1.67 2.98; C10 -2.68 0.53 2.68; H11 -1.81 0.81 3.30; N12 1.84 0.04 1.33; Mo(s) 2.33 1.42 -0.18; Mo(s) -0.64 -1.46 -0.35; Mo(s) -0.54 1.68 -0.24; Mo(s) 2.21 -1.36 -0.16; Mo(s) -3.62 1.52 -0.30; Mo(s) -6.42 1.54 -0.24; Mo(s) -3.71 -1.44 -0.22"}}, "run_times": ["a search for a fragment's poses with the learned potential PET-MAD (120 atoms): 883 s on 16 vCPUs (AMD EPYC).", "a search for a step's saddles with the learned potential PET-MAD (120 atoms): 2,481 s on 16 vCPUs (AMD EPYC).", "rev-vdW-DF2 search for a saddle and its ends in our DFT code, with the learned potential PET-MAD choosing the steps (120 atoms): 4,542 s on 16 vCPUs (Intel Xeon).", "rev-vdW-DF2 relaxation of a slab in our DFT code (108 atoms): 56 s on 16 vCPUs (AMD EPYC).", "rev-vdW-DF2 single point on a slab in our DFT code, with a search for lower electronic states, 3 runs (108 to 120 atoms): 31 to 1,487 s each on 16 vCPUs (AMD EPYC, Intel Xeon).", "r²SCAN+rVV10 single point on a slab in our DFT code, with a search for lower electronic states, 2 runs (108 to 120 atoms): 227 to 245 s each on 16 vCPUs (AMD EPYC).", "optB88-vdW single point on a slab in our DFT code, with a search for lower electronic states, 2 runs (108 to 120 atoms): 95 to 163 s each on 16 vCPUs (Intel Xeon).", "RPBE single point on a slab in our DFT code, with a search for lower electronic states, 2 runs (108 to 120 atoms): 76 to 122 s each on 16 vCPUs (AMD EPYC, Intel Xeon).", "searches for saddles and their ends with a learned potential, and not DFT (120 atoms): 27 s on one shared H100.", "rev-vdW-DF2 force constants of an adsorbate by finite differences in our DFT code, 2 runs (120 atoms): 842 to 2,756 s each on 16 vCPUs (AMD EPYC, Intel Xeon)."]}